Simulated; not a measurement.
{"material": "amorphous Hf₅₄Ta₄₆ oxide", "family": "amorphous high-κ oxides", "design": {"base": "Ta", "second": "Hf", "second_percent": 54, "third": null, "third_percent": 0, "fourth": null, "fourth_percent": 0, "nitrogen": 0}, "nominal_atomic_percent": {"Hf": 16.72, "O": 69.04, "Ta": 14.24}, "method": "One cell of this glass, which learned potentials quenched from the melt and DFT then relaxed. One cell's values scatter about the glass's. Springs kept the hot anions from pairing. So fast a quench leaves more disorder than a real glass has, and the composition may really crystallise or unmix. VASP then calculated the cells in r²SCAN+rVV10 at one k-point, without spin. A cell counts as relaxed if no force is over 0.15 eV/Å. A learned potential proposes how the ions follow a strain or a field, and directions in which it slides are pinned. That can leave one cell's modulus a fifth too high. The moduli are Voigt's averages, an upper bound. Neighbours are counted within 1.32 times the cation's usual distance to its three nearest anions, and their means are over the cations. The mean bond length averages each kind of bond's median. The formation energy is from the elements' crystals and molecules, whose runs had their own cutoff and k-meshes, with no correction. The electrons' responses are plain r²SCAN's. The spectrum is of independent electrons on a finer mesh, with the empty bands raised by HSE06's shift. Tauc's line is fitted where α is 30,000 to 200,000 per cm, and no gap is given where it ends well below the cells' lowest transitions. The index is at 633 nm, from ε∞ in a finite field, with that spectrum's dispersion.", "check_against_measurements": {"summary": "Against measurements on dense films and bulk glasses of oxides and oxynitrides, this method's mean error, and its root-mean-square error in a change, were: density 1% low and 5% (45 cases); Young's modulus 18% low and 21% (29 cases); index 1% high and 3% (34 cases); dielectric constant κ 3% low and 37% (76 cases); Tauc gap 13% low and 23% (31 cases, and 1 with no value). Over amorphous materials of all sorts, they were 1% high and 2% for 50 bond lengths, and 1% high and 13% for 53 coordination numbers. No formation energy or thermal conductivity was compared.", "properties": {"density": {"bar": "met", "least_change_taken_as_resolved": "12%"}, "Young's modulus": {"bar": "missed, with an error in a change of 21% (23% among films), against a bar of 11% and 64% for predicting no change", "least_change_taken_as_resolved": "26%"}, "refractive index": {"bar": "missed, with an error in a change of 4.1% among films, against a bar of 3.5% and 19% for predicting no change", "least_change_taken_as_resolved": "7%"}, "dielectric constant κ": {"bar": "missed, with an error in a change of 37% (45% among films), against a bar of 15% and 90% for predicting no change", "least_change_taken_as_resolved": "57%"}, "Tauc gap": {"bar": "missed, with an error in a change of 23%, against a bar of 9% and 39% for predicting no change", "least_change_taken_as_resolved": "26%"}, "mean bond length": {"bar": "missed, with an error in a change of 2.7% among films, against a bar of 2% and 22% for predicting no change", "least_change_taken_as_resolved": "4%"}, "mean coordination number": {"bar": "missed, with an error in a change of 13% (15% among films), against a bar of 10% and 69% for predicting no change", "least_change_taken_as_resolved": "17%"}}}, "atoms_in_the_cell": {"Hf": 17, "O": 69, "Ta": 14}, "density_g_per_cm3": 8.526, "youngs_modulus_gpa": 92.488, "mean_coordination": 5.968, "mean_bond_length_angstrom": 2.038, "formation_energy_ev_per_atom": -3.384, "static_dielectric_constant": 20.538, "refractive_index": 2.093, "tauc_gap_ev": 5.076, "bulk_modulus_gpa": 82.237, "shear_modulus_gpa": 35.232, "electronic_dielectric_constant": 4.229, "hse06_gap_between_levels_at_gamma_ev": 4.907, "failures": [], "structure_from_the_learned_potential": {"cubic_cell_side_angstrom": 11.03, "positions_angstrom": {"Hf": [[3.558, 10.56, 9.574], [1.736, 4.456, 8.557], [5.821, 7.118, 9.772], [7.919, 10.305, 3.957], [0.364, 10.25, 9.276], [0.849, 7.119, 0.184], [0.676, 2.174, 10.748], [8.855, 0.228, 7.2], [3.669, 2.632, 0.466], [7.129, 6.743, 2.723], [2.892, 7.603, 7.938], [9.653, 2.665, 4.729], [1.685, 4.611, 5.011], [6.987, 2.188, 2.745], [5.597, 9.717, 1.609], [1.16, 7.426, 3.369], [5.776, 9.181, 7.026]], "O": [[10.092, 6.388, 10.577], [5.55, 5.405, 2.844], [3.805, 4.428, 1.406], [7.166, 10.189, 8.118], [0.69, 9.085, 10.892], [0.504, 5.789, 1.847], [10.548, 8.34, 8.659], [4.431, 1.434, 10.08], [2.063, 1.833, 1.354], [7.29, 3.001, 0.847], [8.121, 1.3, 4.444], [1.902, 6.411, 9.522], [2.652, 0.253, 4.838], [6.475, 8.692, 11.018], [5.953, 3.146, 4.146], [0.65, 6.214, 4.792], [0.002, 8.756, 4.518], [3.572, 3.491, 8.05], [9.526, 10.581, 2.831], [4.785, 0.077, 7.945], [9.373, 7.152, 6.704], [6.115, 3.103, 9.299], [11.017, 3.978, 3.769], [7.722, 6.298, 4.509], [9.071, 4.274, 5.959], [8.663, 5.791, 1.899], [10.794, 0.426, 0.129], [2.769, 8.411, 4.032], [4.639, 6.211, 8.285], [10.876, 10.374, 7.134], [6.645, 7.396, 6.854], [10.452, 3.402, 0.761], [5.797, 9.939, 5.146], [2.937, 5.666, 3.405], [5.198, 7.778, 2.282], [4.718, 8.662, 8.845], [7.901, 7.836, 9.205], [6.996, 5.61, 10.505], [7.297, 1.583, 7.503], [4.165, 10.072, 0.305], [0.752, 3.772, 6.57], [1.282, 7.939, 6.769], [1.258, 10.616, 2.392], [9.065, 9.48, 0.376], [7.414, 8.706, 2.848], [8.688, 9.827, 5.793], [9.803, 1.972, 6.732], [1.803, 0.647, 9.64], [6.783, 0.204, 2.405], [3.886, 4.292, 5.28], [8.95, 3.086, 9.31], [4.472, 6.554, 0.008], [8.701, 3.343, 3.053], [2.225, 3.573, 10.384], [0.182, 1.459, 4.114], [2.62, 5.668, 6.927], [8.389, 5.245, 8.184], [4.878, 2.325, 2.121], [6.884, 0.281, 10.365], [2.403, 7.456, 1.5], [0.333, 2.93, 8.881], [2.608, 2.913, 3.715], [6.293, 4.709, 6.606], [3.887, 8.709, 6.401], [9.351, 10.774, 9.107], [2.173, 9.304, 8.775], [10.86, 5.367, 8.238], [10.885, 8.158, 1.95], [4.301, 10.361, 2.978]], "Ta": [[4.44, 4.74, 7.051], [3.938, 6.393, 1.813], [3.794, 9.782, 4.654], [7.756, 5.932, 6.323], [10.688, 8.618, 6.305], [9.552, 6.798, 8.855], [1.784, 1.144, 3.359], [6.097, 1.135, 8.843], [10.107, 4.573, 2.153], [7.491, 3.841, 10.263], [10.682, 10.007, 1.503], [9.897, 3.729, 7.713], [7.91, 9.672, 10.028], [4.398, 3.857, 3.366]]}}, "structure_relaxed_by_dft": {"cubic_cell_side_angstrom": 10.912, "positions_angstrom": {"Hf": [[3.501, 10.47, 9.413], [1.734, 4.506, 8.465], [5.654, 7.097, 9.81], [8.255, 9.902, 3.933], [0.277, 10.198, 8.943], [0.743, 7.119, 0.144], [0.906, 2.131, 10.619], [8.571, 0.237, 6.948], [3.851, 2.801, 0.395], [7.084, 6.55, 2.551], [2.894, 7.59, 7.831], [10.024, 2.413, 4.869], [1.576, 4.942, 5.061], [7.199, 2.006, 2.598], [5.38, 9.678, 1.72], [0.898, 7.481, 3.266], [5.996, 8.92, 6.751]], "O": [[9.835, 6.421, 10.471], [5.412, 5.452, 2.968], [3.644, 4.422, 1.714], [6.872, 10.265, 8.043], [0.528, 9.038, 10.573], [0.388, 5.812, 1.866], [10.337, 8.19, 8.359], [4.317, 1.43, 9.945], [2.357, 1.773, 1.214], [7.612, 3.002, 0.873], [8.568, 0.866, 4.904], [1.846, 6.438, 9.399], [2.672, 0.183, 5.072], [6.324, 8.636, 0.131], [6.206, 2.913, 4.089], [0.287, 6.452, 4.891], [10.177, 8.816, 4.369], [3.521, 3.463, 7.812], [9.419, 10.855, 2.571], [4.595, 0.231, 7.777], [9.135, 6.856, 6.628], [5.975, 3.165, 9.466], [0.214, 3.974, 3.837], [7.679, 5.954, 4.325], [9.013, 4.066, 5.963], [8.579, 5.451, 1.886], [10.624, 0.528, 10.82], [2.403, 8.564, 3.966], [4.558, 6.09, 8.313], [10.544, 10.154, 6.841], [6.441, 7.005, 6.557], [10.589, 3.306, 0.818], [5.693, 9.755, 4.943], [2.492, 5.988, 3.504], [4.943, 7.861, 2.533], [4.675, 8.606, 8.715], [7.608, 7.848, 8.975], [6.919, 5.679, 10.615], [7.218, 1.757, 7.445], [4.064, 9.99, 0.317], [0.731, 3.772, 6.486], [1.327, 8.015, 6.554], [1.271, 10.502, 2.159], [8.851, 9.458, 0.354], [7.517, 8.414, 2.838], [8.066, 9.373, 5.97], [9.911, 1.848, 6.896], [1.753, 0.662, 9.36], [6.784, 0.051, 2.593], [3.844, 4.437, 5.089], [8.892, 2.96, 9.33], [4.367, 6.49, 0.219], [8.934, 2.958, 3.2], [2.38, 3.686, 10.241], [0.594, 1.389, 4.024], [2.551, 5.719, 6.831], [8.162, 5.067, 8.237], [5.274, 2.468, 1.847], [6.722, 0.392, 10.297], [2.258, 7.494, 1.455], [0.427, 2.994, 8.866], [3.105, 2.541, 3.6], [6.222, 4.352, 6.527], [3.991, 8.441, 6.263], [9.14, 10.583, 8.903], [2.11, 9.243, 8.586], [10.669, 5.328, 8.206], [10.629, 8.202, 1.803], [3.949, 10.586, 2.961]], "Ta": [[4.432, 4.748, 6.923], [3.735, 6.408, 2.007], [3.719, 9.625, 4.699], [7.675, 5.585, 6.121], [10.48, 8.305, 6.193], [9.255, 6.71, 8.745], [2.203, 0.884, 3.236], [5.944, 1.195, 8.694], [10.094, 4.37, 2.222], [7.492, 3.914, 10.191], [10.529, 10.075, 1.296], [9.788, 3.611, 7.752], [7.686, 9.674, 9.91], [4.636, 3.667, 3.401]]}}, "run_times": ["melt and quench on the learned potential PET-MAD-S 1.6, 5 runs (97 to 100 atoms): 3,500 to 10,073 s each on 4 vCPUs (AMD EPYC, Intel Xeon).", "r²SCAN+rVV10 relaxation in VASP, 6 runs (97 to 100 atoms): 638 to 3,005 s each on 16 vCPUs (AMD EPYC, Intel Xeon).", "r²SCAN response to a field in VASP, 4 runs (97 to 100 atoms): 885 to 4,240 s each on 16 vCPUs (AMD EPYC, Intel Xeon).", "r²SCAN+rVV10 force constants in VASP, 4 runs (97 to 100 atoms): 803 to 1,033 s each on 16 vCPUs (AMD EPYC).", "r²SCAN+rVV10 elastic constants in VASP, 6 runs (97 to 100 atoms): 777 to 1,349 s each on 16 vCPUs (AMD EPYC, Intel Xeon).", "HSE06 levels in VASP, 4 runs (97 to 100 atoms): 179 to 329 s each on 16 vCPUs (AMD EPYC, Intel Xeon).", "r²SCAN optical spectrum in VASP, 4 runs (97 to 100 atoms): 544 to 619 s each on 16 vCPUs (Intel Xeon).", "melt and quench on the learned potential PET-MAD-S 1.6 (with VASP's single points, to correct its pressure) (97 atoms): 5,157 s on 4 vCPUs (AMD EPYC)."]}